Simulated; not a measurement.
{"formula": "SnV4O12", "space_group": "C2", "property": "Raman spectrum", "method": {"name": "harmonic modes at Γ, from force constants, Born charges and Raman tensors by perturbation theory in r²SCAN, with Placzek's formula for a powder's areas at 532 nm and 300 K, off resonance", "program": "The DFT code, with our own scripts for the modes, their symmetries and their areas", "known_error": "In our tests on 40 insulators, half of 110 measured Raman lines were met within 1.4%, and nine in ten within 7%; the line of largest area was the one that is measured strongest in 8 of 10 crystals (whose spectra we took from memory), and no efficiency was set against a measured one."}, "notes": ["Strongest means of largest area. Widths aren't calculated, and a narrow line may stand taller.", "Only a few kinds of bond are examined in naming a mode's motion, so it may also stretch others.", "Stability away from Γ wasn't calculated.", "The values leave out spin–orbit coupling.", "The remaining notes are on the crystal's structure and ground state.", "In our tests on thirteen oxides of pentavalent V, the gap in r²SCAN was from 13% narrower than the measured one to 30% wider, and more often wider."], "caution": "Some of these results are doubtful; see the notes after them.", "values": {"lines_allowed_by_symmetry": 48, "strongest_line_cm-1": 1041, "strongest_line_percent_of_area": 11, "strongest_line_efficiency_1e-9_per_cm_per_sr": 130, "total_efficiency_1e-9_per_cm_per_sr": 1100, "lines": [{"frequency_cm-1": 70, "symmetry": "B", "area_percent_of_strongest": 9, "kinetic_energy_and_motion": "O 60%, V 39%"}, {"frequency_cm-1": 75, "symmetry": "A", "area_percent_of_strongest": 30, "kinetic_energy_and_motion": "O 72%, V 27%"}, {"frequency_cm-1": 88, "symmetry": "A", "area_percent_of_strongest": 16, "kinetic_energy_and_motion": "O 52%, V 42%"}, {"frequency_cm-1": 95, "symmetry": "B", "area_percent_of_strongest": 7, "kinetic_energy_and_motion": "O 76%, Sn 15%"}, {"frequency_cm-1": 101, "symmetry": "A", "area_percent_of_strongest": 2, "kinetic_energy_and_motion": "O 70%, V 20%"}, {"frequency_cm-1": 112, "symmetry": "B", "area_percent_of_strongest": 11, "kinetic_energy_and_motion": "O 48%, V 31%, Sn 21%"}, {"frequency_cm-1": 118, "symmetry": "A", "area_percent_of_strongest": 9, "kinetic_energy_and_motion": "O 57%, V 34%"}, {"frequency_cm-1": 144, "symmetry": "B", "area_percent_of_strongest": 18, "kinetic_energy_and_motion": "O 76%"}, {"frequency_cm-1": 144, "symmetry": "A", "area_percent_of_strongest": 29, "kinetic_energy_and_motion": "O 50%, Sn 25%, V 25%"}, {"frequency_cm-1": 162, "symmetry": "B", "area_percent_of_strongest": 2, "kinetic_energy_and_motion": "O 48%, Sn 40%"}, {"frequency_cm-1": 184, "symmetry": "A", "area_percent_of_strongest": 15, "kinetic_energy_and_motion": "O 83%"}, {"frequency_cm-1": 186, "symmetry": "B", "area_percent_of_strongest": 23, "kinetic_energy_and_motion": "O 80%, V 20%"}, {"frequency_cm-1": 206, "symmetry": "B", "area_percent_of_strongest": 11, "kinetic_energy_and_motion": "O 61%, V 37%"}, {"frequency_cm-1": 223, "symmetry": "A", "area_percent_of_strongest": 12, "kinetic_energy_and_motion": "O 67%, V 33%"}, {"frequency_cm-1": 224, "symmetry": "B", "area_percent_of_strongest": 14, "kinetic_energy_and_motion": "O 63%, V 34%"}, {"frequency_cm-1": 228, "symmetry": "A", "area_percent_of_strongest": 9, "kinetic_energy_and_motion": "O 84%, V 16%"}, {"frequency_cm-1": 251, "symmetry": "B", "area_percent_of_strongest": 7, "kinetic_energy_and_motion": "O 86%"}, {"frequency_cm-1": 257, "symmetry": "A", "area_percent_of_strongest": 47, "kinetic_energy_and_motion": "O 74%, V 25%"}, {"frequency_cm-1": 288, "symmetry": "B", "area_percent_of_strongest": 9, "kinetic_energy_and_motion": "O 87%"}, {"frequency_cm-1": 306, "symmetry": "A", "area_percent_of_strongest": 23, "kinetic_energy_and_motion": "O 90%"}, {"frequency_cm-1": 307, "symmetry": "B", "area_percent_of_strongest": 3, "kinetic_energy_and_motion": "O 85%"}, {"frequency_cm-1": 319, "symmetry": "B", "area_percent_of_strongest": 9, "kinetic_energy_and_motion": "O 81%"}, {"frequency_cm-1": 322, "symmetry": "A", "area_percent_of_strongest": 3, "kinetic_energy_and_motion": "O 67%, V 26%"}, {"frequency_cm-1": 336, "symmetry": "A", "area_percent_of_strongest": 8, "kinetic_energy_and_motion": "O 89%"}, {"frequency_cm-1": 354, "symmetry": "A", "area_percent_of_strongest": 8, "kinetic_energy_and_motion": "O 80%, V 18%"}, {"frequency_cm-1": 356, "symmetry": "B", "area_percent_of_strongest": 6, "kinetic_energy_and_motion": "O 88%"}, {"frequency_cm-1": 365, "symmetry": "B", "area_percent_of_strongest": 4, "kinetic_energy_and_motion": "O 68%, V 19%"}, {"frequency_cm-1": 378, "symmetry": "A", "area_percent_of_strongest": 15, "kinetic_energy_and_motion": "O 79%, V 18%"}, {"frequency_cm-1": 420, "symmetry": "A", "area_percent_of_strongest": 6, "kinetic_energy_and_motion": "O 88%"}, {"frequency_cm-1": 430, "symmetry": "B", "area_percent_of_strongest": 8, "kinetic_energy_and_motion": "O 87%"}, {"frequency_cm-1": 448, "symmetry": "A", "area_percent_of_strongest": 93, "kinetic_energy_and_motion": "O 93%"}, {"frequency_cm-1": 457, "symmetry": "B", "area_percent_of_strongest": 14, "kinetic_energy_and_motion": "O 77%"}, {"frequency_cm-1": 507, "symmetry": "B", "area_percent_of_strongest": 4, "kinetic_energy_and_motion": "O 55%, V 39%"}, {"frequency_cm-1": 531, "symmetry": "A", "area_percent_of_strongest": 10, "kinetic_energy_and_motion": "O 57%, V 43%"}, {"frequency_cm-1": 571, "symmetry": "B", "area_percent_of_strongest": 8, "kinetic_energy_and_motion": "V 59%, O 41%; stretches V–O"}, {"frequency_cm-1": 572, "symmetry": "A", "area_percent_of_strongest": 26, "kinetic_energy_and_motion": "V 55%, O 45%; stretches V–O"}, {"frequency_cm-1": 683, "symmetry": "B", "area_percent_of_strongest": 17, "kinetic_energy_and_motion": "O 70%, V 30%; stretches V–O"}, {"frequency_cm-1": 689, "symmetry": "A", "area_percent_of_strongest": 57, "kinetic_energy_and_motion": "O 72%, V 28%; stretches V–O"}, {"frequency_cm-1": 753, "symmetry": "A", "area_percent_of_strongest": 38, "kinetic_energy_and_motion": "O 69%, V 31%; stretches V–O"}, {"frequency_cm-1": 798, "symmetry": "B", "area_percent_of_strongest": 9, "kinetic_energy_and_motion": "O 71%, V 29%; stretches V–O"}, {"frequency_cm-1": 861, "symmetry": "B", "area_percent_of_strongest": 3, "kinetic_energy_and_motion": "O 70%, V 30%; stretches V–O"}, {"frequency_cm-1": 867, "symmetry": "A", "area_percent_of_strongest": 9, "kinetic_energy_and_motion": "O 69%, V 31%; stretches V–O"}, {"frequency_cm-1": 901, "symmetry": "B", "area_percent_of_strongest": 20, "kinetic_energy_and_motion": "O 75%, V 25%; stretches V–O"}, {"frequency_cm-1": 930, "symmetry": "A", "area_percent_of_strongest": 31, "kinetic_energy_and_motion": "O 92%; stretches V–O"}, {"frequency_cm-1": 943, "symmetry": "B", "area_percent_of_strongest": 3, "kinetic_energy_and_motion": "O 98%; stretches V–O"}, {"frequency_cm-1": 974, "symmetry": "A", "area_percent_of_strongest": 38, "kinetic_energy_and_motion": "O 85%; stretches V–O"}, {"frequency_cm-1": 1041, "symmetry": "A", "area_percent_of_strongest": 100, "kinetic_energy_and_motion": "O 78%, V 22%; stretches V–O"}, {"frequency_cm-1": 1062, "symmetry": "B", "area_percent_of_strongest": 18, "kinetic_energy_and_motion": "O 75%, V 25%; stretches V–O"}], "optical_modes_by_where_symmetry_allows_them": {"Raman and infrared": "24A + 24B"}, "mean_electronic_permittivity": 3.78}, "structure": {"cell": {"a": 10.219, "b": 8.897, "c": 5.867, "beta": 110}, "sites": [["Sn", "2a", 0, -0.0071, 0], ["V", "4c", 0.1966, 0.3287, 0.9781], ["V", "4c", 0.209, 0.5084, 0.4951], ["O", "4c", 0.1163, -0.0001, 0.3557], ["O", "4c", 0.1297, 0.8295, 0.9466], ["O", "4c", 0.1349, 0.4262, 0.7041], ["O", "4c", 0.1332, 0.1519, 0.9425], ["O", "4c", 0.1496, 0.4215, 0.198], ["O", "4c", 0.1667, 0.6805, 0.4633]], "relaxed_in": "r²SCAN", "starting_structure": "a calculated one from the Materials Project"}, "ground_state": {"method": "r²SCAN", "program": "dft", "energy_above_hull_meV_per_atom": 38, "magnetic_order": "none"}, "notes_on_the_results": {"notes": ["The line at 448 cm⁻¹ is 93% as strong as the strongest, so a small error could make them change places.", "In the vibration at 1041 cm⁻¹, with the largest move of an atom taken as 0.1 Å, the first-order changes of length include −0.01 to +0.13 Å for V–O (1.58 to 1.81 Å long, and changing most at 1.58).", "For the three strongest lines, the sites with at least 15% of the kinetic energy are: O6 (73%) and V2 (22%) in the A line at 1041 cm⁻¹; O2 (40%) and O1 (33%) in the A line at 448 cm⁻¹; O3 (44%), V1 (27%) and O5 (27%) in the A line at 689 cm⁻¹. An element's sites are numbered in the structure's order.", "Polar modes are given at their transverse frequencies, with only the Raman area that is scattered within about 15 cm⁻¹ of those. Their longitudinal and oblique waves scatter at other frequencies, up to 1075 cm⁻¹, and are left out of the lines, the total and the shares."]}, "run_times": {"this_property": ["r²SCAN DFPT Γ-point phonons, permittivity and Born charges with their ground state (17 atoms, 36 k-points, further k-points of its own for the field's response): 48 s on 16 vCPUs (AMD EPYC).", "r²SCAN DFPT Raman tensors and χ⁽²⁾ with their ground state (17 atoms, 3×3×3 k-mesh, further k-points of its own for the field's response): 46 s on 16 vCPUs (AMD EPYC).", "Together these used 25 vCPU-minutes."]}}